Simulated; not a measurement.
{"formula": "CrSnAsO6", "space_group": "P4_2nm", "property": "magnetic ordering temperature, exchange couplings and magnons", "method": {"name": "r²SCAN+U (U = 1 eV on Cr) fit to collinear orders' energies, with a classical Monte Carlo", "program": "The DFT code and UppASD 6.0.2", "known_error": "On oxides and fluorides with a U it was mostly too low, and came within a quarter of the measured ordering temperature for 7 of 9 in our first test but only 1 of 11 in a second, where it gave 0.1 to 2 times the measured one, and it was far too high for a ferromagnetic iodide."}, "notes": ["These values belong to the calculated collinear order, which may well not be the real one, and another order would have others.", "The couplings are from the energies of collinear orders, with the relaxed crystal held. 14 runs were made, in cells of up to 36 atoms. The k-meshes have 24 to 75 points.", "The model leaves out anisotropy, which can hold a collinear order against a small gain.", "The Curie–Weiss temperature is much rougher than an ordering temperature, and can have the wrong sign where couplings compete.", "A coupling's neighbours are the number of such pairs that an atom of its first site has, on average.", "With the same couplings, quantum spins S would have mean-field and Curie–Weiss temperatures (S + 1)/S times as large as these classical ones.", "With a U the couplings and magnons may still be too strong. Classical spins order too low, which can hide that in the temperature.", "The values leave out spin–orbit coupling.", "The remaining notes are on the crystal's structure and ground state.", "In our tests on oxides, the gap in r²SCAN with a U missed measured ones by 0.5 eV on average, and was about as often too wide as too narrow.", "r²SCAN+U can choose the wrong magnetic order, or give one to a crystal that really has none."], "caution": "Some of these results are doubtful; see the notes after them.", "values": {"neel_temperature_K": null, "mean_field_temperature_K": null, "curie_weiss_temperature_K": -1.6, "model_keeps_the_order": false, "magnon_bandwidth_meV": null, "mean_spins_with_what_they_induce_μB": {"Cr": 3.0}, "chief_couplings": [{"pair": "Cr–Cr", "distance_Å": 4.55, "neighbours": 4, "spins": "half opposed", "J_meV": -0.01}, {"pair": "Cr–Cr", "distance_Å": 5.53, "neighbours": 4, "spins": "half opposed", "J_meV": 0.15}, {"pair": "Cr–Cr", "distance_Å": 5.53, "neighbours": 4, "spins": "half opposed", "J_meV": 0.09}, {"pair": "Cr–Cr", "distance_Å": 6.43, "neighbours": 2, "spins": "opposed", "J_meV": -0.67}, {"pair": "Cr–Cr", "distance_Å": 9.0, "neighbours": 2, "spins": "parallel", "J_meV": -0.01}]}, "structure": {"cell": {"a": 4.548, "c": 8.997}, "sites": [["Cr", "2a", 0, 0, 0], ["Sn", "2a", 0, 0, 0.3315], ["As", "2a", 0, 0, 0.6657], ["O", "4c", 0.1824, 0.1824, 0.8229], ["O", "4c", 0.1912, 0.1912, 0.5134], ["O", "4c", 0.2111, 0.2111, 0.1623]], "relaxed_in": "r²SCAN+U (U = 1 eV on Cr)", "starting_structure": "a calculated one from the Alexandria database"}, "ground_state": {"method": "r²SCAN+U", "program": "dft", "energy_above_hull_meV_per_atom": 28, "magnetic_order": "antiferromagnetic"}, "notes_on_the_results": {"notes": ["They are fitted to E = −Σ J e·e over pairs of unit vectors, so a positive J favours parallel spins. There are 5 couplings, out to 9.0 Å, which take in those of longer bonds. The fit has no separate term for 3 bonds within that reach. The fit misses the energies by 0.01 meV per spin, where those energies span 1.9 meV per spin.", "All of one atom's couplings add up to: Cr +1.32 meV. In such a sum each counts as positive where it favours this order. In the model, parallel spins lie 0.87 meV per spin above this order, with the structure held.", "Cooled in UppASD, the model ends in a spiral or canted state, 0.04 meV per spin below this order. That gain is 5.9% of the cooled state's energy. In that state the Cr–Cr pairs at 5.53 Å that are opposed in this order have a mean cosine of +0.16, and the Cr–Cr pairs at 5.53 Å that are parallel in this order have a mean cosine of +0.16.", "In a classical Monte Carlo (UppASD) the cooled state orders at 0.71 K, against 5.4 K in mean field. Since that state isn't the collinear order that was calculated, neither of its temperatures is given as a value. In one direction its order has next to no stiffness, since its layers or chains are hardly coupled or since couplings cancel, and a lone layer or chain of such spins never quite orders. So the Monte Carlo's figure is only an estimate: the temperature at which the order spreads across the finite sample that was simulated, or across one of its layers. Whether and where the real crystal orders would depend on its anisotropy and on quantum fluctuations, which are left out."]}, "run_times": {"this_property": ["r²SCAN+U single point, 5 runs (36 atoms, spin-polarised): from 15 s (24 k-points) to 29 s (32 k-points) on 16 vCPUs (AMD EPYC), summing to 94 s.", "r²SCAN+U single point, 9 runs (spin-polarised): from 22 s (18 atoms, 75 k-points) to 42 s (36 atoms, 36 k-points) on 4 vCPUs (AMD EPYC), summing to 5.4 min.", "UppASD, classical Heisenberg Monte Carlo temperature scan with the model's ground state (4 spins and 32 couplings per cell, supercells of some thousands of spins): 34 s on 16 vCPUs (AMD EPYC).", "Together these used 56 vCPU-minutes."]}}